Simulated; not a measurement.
{"formula": "Mg2SeS", "space_group": "R-3m", "property": "elastic stiffness", "method": {"name": "r²SCAN, from the stresses under strains of about 1% with the atoms relaxed, at 0 K", "program": "dft", "known_error": "In our tests of r²SCAN on semiconductors and insulators without moments, the bulk modulus was typically 6% from the measured one (167 crystals), and the shear modulus 4%, mostly too high (57)."}, "notes": ["The constants are the independent ones, in Voigt's notation, with x along a and y in the plane of a and b.", "The first three moduli are a polycrystal's, as Hill's means of Reuss's and Voigt's bounds, and they give the sound speeds and the Debye temperature. The hydrostatic bulk modulus is a single crystal's, in the limit of zero pressure. The minimum conductivity is Cahill's estimate of what vibrations alone would carry in the same solid fully disordered, at high temperature, and isn't the crystal's.", "An elastically stable crystal can still have unstable vibrations.", "The remaining notes are on the crystal's structure and ground state.", "The gap in r²SCAN is typically 20 to 30% too narrow, by our tests."], "values": {"bulk_modulus_GPa": 72.5, "shear_modulus_GPa": 51.2, "young_modulus_GPa": 124, "poisson_ratio": 0.21, "elastically_stable": true, "elastic_constants_GPa": {"C11": 142, "C12": 39.0, "C13": 36.6, "C33": 144, "C44": 49.9, "C14": -3.4}, "density_g_per_cm3": 3.48, "hydrostatic_bulk_modulus_GPa": 72.5, "bulk_modulus_bounds_GPa": [72.5, 72.5], "shear_modulus_bounds_GPa": [51.1, 51.3], "universal_anisotropy_index": 0.02, "bulk_over_shear_modulus": 1.42, "young_moduli_along_x_y_z_GPa": [126, 126, 129], "linear_compressibilities_along_x_y_z_per_TPa": [4.6, 4.6, 4.6], "longitudinal_sound_speed_km_per_s": 6.36, "transverse_sound_speed_km_per_s": 3.83, "mean_sound_speed_km_per_s": 4.24, "debye_temperature_K": 473, "minimum_lattice_thermal_conductivity_W_per_m_K": 1.1}, "structure": {"cell": {"a": 3.775, "c": 18.497}, "sites": [["Mg", "6c", 0, 0, 0.2469], ["Se", "3a", 0, 0, 0], ["S", "3b", 0, 0, 0.5]], "relaxed_in": "r²SCAN", "starting_structure": "a calculated one from the Alexandria database"}, "ground_state": {"method": "r²SCAN", "program": "dft", "energy_above_hull_meV_per_atom": 19, "magnetic_order": "none"}, "run_times": {"this_property": ["r²SCAN relaxation in a fixed cell for the elastic constants, 4 runs (4 atoms, 256 k-points, 3 steps): 8 to 13 s each on 4 vCPUs (AMD EPYC), summing to 43 s."]}}